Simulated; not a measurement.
{"material": "amorphous SiO₂/largely crystalline HfO₂ with an oxide layer of 75% Lu and 25% Dy", "family": "dipole layers between amorphous silica and largely crystalline hafnia", "design": {"dopant": "Dy", "codopant": "Lu", "share": 75}, "added_cations_1e14_per_cm2": {"Dy": 1.81, "Lu": 5.44}, "method": "Learned potentials made this structure. NEP89 quenched the two films, and PET-MAD relaxed them, and then, with every mass set to 25 u, melted the middle of the stack at 5000 K, held it at 3200 K for 4.5 ps, cooled it to 1400 K in 9 ps and then to 100 K, and relaxed it. r²SCAN in our DFT code at 500 eV (PAW, Γ point, dipole correction) then relaxed it for up to 12 steps, towards 0.12 eV/Å. Atoms tagged 0 stayed where the potentials put them, and those tagged 2 moved as one body. The undoped stacks' and crystalline oxides' values were calculated beforehand in our DFT code, with the same PAW files. A threshold shift is the vacuum step of a blank, which is the same stack with a layer of HfO₂, less this stack's. The learned potential is poor for open 4f shells, so it melted Y in place of Dy, and only the DFT relaxation tells the two apart. There Dy is trivalent, with its 4f electrons held in the core, so their levels are left out of the gap.", "check_against_measurements": "This method missed its check: for six elements, differences between mean shifts were 0.32 V off, where 0.25 was allowed and predicting no change gives 0.44. That supports a large change's direction, and not its size. The other quantities are unchecked. Measured with Dy alone, in other stacks: about −0.25 V from a 1 nm cap, of which an unknown share reached the interface (Van Elshocht et al., Journal of Vacuum Science and Technology B 27, 209, 2009). No measured shift was compared for Lu.", "limits": "There is no silicon channel, gate metal or fixed charge, and the layer was put at the interface by hand. The potentials have no explicit long-range electrostatics. PET-MAD's energies favour large dipoles more than r²SCAN's do, so it probably exaggerates differences between layers. The slab's free faces can set its gap. The melt's height is fixed by an assumed volume for each oxide, which the added thickness mostly repeats.", "note": "This is one small glass. Its step scatters from glass to glass by 0.6 to 1.2 V, depending on the layer, so only the mean of many is a prediction. A state's shares are as our DFT code divides it among the atoms, and another division would give other shares.", "caution": "Some of these results are doubtful; see the notes after them.", "zero_of_the_shifts": "The blank only adds HfO₂ to HfO₂, which should shift nothing, yet its vacuum step lies 0.26 ± 0.05 V from that of the stack with no layer, for an unknown cause. So the zero of these shifts is unsure by about that much, and those from the blank were mostly more negative than the measured ones.", "threshold_shift_of_all_cells_V": {"mean": -0.384, "standard_error": 0.072, "cells": 127, "mean_from_the_stack_with_no_layer": -0.117}, "r2SCAN": {"vacuum_step_hafnia_less_silica_eV": -0.719, "slab_gap_eV": 4.385, "highest_filled_state_shares": {"O": 0.95, "Si": 0.0, "Hf": 0.05, "Lu": 0.0, "Dy": 0.0}, "lowest_empty_state_shares": {"O": 0.4, "Si": 0.02, "Hf": 0.56, "Lu": 0.02, "Dy": 0.0}, "threshold_shift_V": 0.171, "largest_force_left_eV_per_angstrom": 0.092, "dopants": {"Dy": {"effective_coordination_number": 4.8, "oxygen_bond_angstrom": 2.241, "share_of_its_oxygens_on_Si": 0.6, "share_of_its_oxygens_on_Hf": 0.4}, "Lu": {"effective_coordination_number": 5.39, "oxygen_bond_angstrom": 2.209, "share_of_its_oxygens_on_Si": 0.48, "share_of_its_oxygens_on_Hf": 0.64}}, "Si_O_Si_bridges": 40, "oxygens_on_one_Si": 16, "O_O_bonds": 0}, "structure_from_the_learned_potentials": {"cell_angstrom": [10.5, 10.5, 29.0], "elements": "O O Si Si O O O O O Si O O O Si Si Si O O Si O Si O O Si O Si O Si O O O O O O O Si Si O Si O Si Si Si O O O Si Si O Si O O O O Si O O Si O O O O O O Si O O O O O Si O Hf O O O O Hf Hf Hf O O O O O Hf O Hf O Hf O O O O Hf Hf O O Hf O O O Hf Hf Hf O O O O Hf O O Hf O O Hf Hf O O O O O O O O Hf O Hf O O O O Hf O O O Hf Hf O Hf O O Hf O O Lu O O Dy O Dy Lu Lu O O O O Lu O O Lu O O Lu", "tags": "01011100010100111110101100111011011000000010000101000001101110110101001122121222111121212111222212121112122211222112112212211112111212212221121211111111111111111111", "positions_angstrom": [[4.548, 9.423, 6.248], [9.904, 3.512, 9.311], [1.286, 8.733, 8.857], [0.682, 2.579, 9.702], [1.0, 8.997, 17.874], [3.12, 1.077, 10.61], [8.358, 1.677, 8.419], [8.595, 7.397, 7.712], [8.01, 4.345, 7.524], [5.045, 7.136, 9.956], [7.079, 8.586, 5.759], [0.559, 1.517, 10.946], [4.397, 6.359, 8.635], [4.321, 5.8, 7.139], [7.114, 9.481, 10.343], [1.523, 3.366, 17.233], [7.829, 6.064, 12.396], [5.436, 4.545, 12.987], [7.537, 5.478, 10.92], [0.946, 1.65, 8.401], [9.312, 7.383, 9.138], [2.76, 8.645, 8.17], [6.742, 0.542, 9.888], [4.947, 1.261, 13.58], [8.089, 6.135, 5.533], [7.242, 4.876, 6.179], [0.458, 6.787, 12.783], [3.456, 2.484, 9.837], [3.112, 7.121, 17.014], [6.336, 0.711, 5.277], [5.996, 8.482, 9.706], [4.027, 7.502, 11.125], [6.229, 2.314, 7.316], [5.894, 2.04, 12.512], [0.348, 3.651, 16.15], [0.662, 1.818, 6.79], [0.393, 9.435, 6.183], [3.767, 2.085, 8.25], [6.037, 2.273, 5.718], [2.039, 2.406, 6.214], [8.977, 3.139, 7.988], [6.831, 1.205, 8.317], [1.732, 0.373, 11.13], [0.237, 0.528, 5.884], [6.647, 10.227, 7.696], [4.456, 2.57, 5.578], [3.451, 2.866, 6.833], [1.139, 5.453, 13.354], [1.895, 8.942, 5.741], [10.039, 3.252, 14.717], [9.952, 2.892, 6.705], [6.951, 3.549, 5.207], [3.434, 4.455, 7.115], [9.718, 8.455, 5.59], [8.378, 7.651, 6.125], [4.673, 3.264, 10.568], [2.087, 3.386, 9.894], [3.227, 8.516, 6.596], [2.465, 4.93, 12.63], [10.352, 1.701, 14.517], [1.893, 10.248, 12.607], [3.613, 6.975, 6.268], [10.494, 8.835, 15.358], [6.162, 6.026, 10.347], [6.135, 9.835, 6.198], [8.827, 6.115, 10.075], [0.512, 7.299, 9.034], [4.736, 10.264, 12.997], [0.296, 9.447, 7.796], [5.799, 5.492, 6.573], [5.783, 3.477, 11.774], [1.366, 9.55, 10.233], [1.405, 0.128, 22.264], [5.24, 8.882, 21.784], [4.7, 4.012, 18.882], [0.036, 0.132, 23.736], [1.304, 1.94, 17.996], [9.242, 1.878, 23.364], [1.404, 7.128, 22.262], [9.242, 8.876, 23.366], [6.28, 1.745, 17.782], [0.089, 4.202, 13.521], [6.596, 7.204, 20.201], [8.761, 5.717, 19.098], [5.285, 7.131, 23.742], [3.759, 5.179, 17.582], [8.096, 0.128, 23.792], [6.641, 5.327, 19.261], [2.516, 1.878, 21.98], [0.119, 5.301, 19.672], [8.751, 8.601, 18.237], [9.228, 0.443, 19.252], [0.037, 7.131, 23.737], [8.096, 3.629, 23.791], [3.989, 8.877, 23.367], [6.653, 7.128, 22.268], [2.855, 0.222, 16.394], [10.489, 5.384, 21.779], [8.928, 4.693, 17.095], [7.764, 1.878, 21.98], [1.176, 0.15, 20.034], [3.848, 1.336, 18.672], [1.399, 7.417, 15.989], [1.404, 3.628, 22.263], [5.379, 8.725, 19.627], [8.096, 7.127, 23.793], [5.285, 0.13, 23.741], [7.765, 5.379, 21.979], [9.993, 6.43, 16.592], [5.452, 2.134, 19.541], [7.767, 8.878, 21.98], [5.285, 3.63, 23.743], [3.988, 5.378, 23.369], [0.751, 7.163, 20.011], [5.729, 9.151, 17.63], [3.989, 1.877, 23.369], [2.47, 10.386, 18.382], [9.711, 3.469, 18.524], [10.49, 8.883, 21.78], [5.238, 5.383, 21.785], [1.079, 3.611, 20.266], [0.036, 3.63, 23.735], [2.844, 3.629, 23.791], [7.052, 4.593, 17.482], [8.144, 7.856, 14.178], [10.5, 1.937, 19.621], [5.34, 7.883, 14.385], [6.654, 0.127, 22.269], [6.288, 0.067, 19.994], [6.819, 3.542, 20.203], [8.597, 3.911, 15.184], [2.844, 0.128, 23.791], [8.763, 8.131, 16.21], [10.489, 1.883, 21.778], [2.518, 8.879, 21.976], [3.504, 9.021, 19.325], [9.241, 5.378, 23.365], [6.653, 3.629, 22.268], [5.238, 1.884, 21.785], [5.121, 7.599, 16.487], [3.027, 3.405, 16.509], [2.843, 7.128, 23.79], [10.302, 8.979, 19.45], [2.517, 5.379, 21.978], [5.802, 0.913, 14.933], [6.716, 6.027, 14.285], [8.682, 8.698, 9.971], [7.228, 3.879, 11.069], [9.164, 7.786, 12.32], [4.764, 5.451, 15.76], [1.296, 0.019, 14.764], [3.548, 8.553, 12.897], [3.61, 4.329, 14.229], [7.045, 6.936, 16.262], [1.68, 4.805, 18.068], [7.842, 9.892, 15.933], [5.142, 6.545, 18.31], [6.734, 9.585, 14.059], [1.766, 5.74, 14.892], [7.375, 9.404, 11.952], [7.525, 0.028, 17.952], [2.458, 8.5, 14.694], [3.724, 2.156, 14.165], [4.462, 1.621, 16.504]]}, "structure_after_r2SCAN": {"cell_angstrom": [10.5, 10.5, 29.0], "elements": "O O Si Si O O O O O Si O O O Si Si Si O O Si O Si O O Si O Si O Si O O O O O O O Si Si O Si O Si Si Si O O O Si Si O Si O O O O Si O O Si O O O O O O Si O O O O O Si O Hf O O O O Hf Hf Hf O O O O O Hf O Hf O Hf O O O O Hf Hf O O Hf O O O Hf Hf Hf O O O O Hf O O Hf O O Hf Hf O O O O O O O O Hf O Hf O O O O Hf O O O Hf Hf O Hf O O Hf O O Lu O O Dy O Dy Lu Lu O O O O Lu O O Lu O O Lu", "tags": "01011100010100111110101100111011011000000010000101000001101110110101001122121222111121212111222212121112122211222112112212211112111212212221121211111111111111111111", "positions_angstrom": [[4.548, 9.423, 6.248], [9.891, 3.546, 9.288], [1.286, 8.733, 8.857], [0.665, 2.627, 9.667], [0.587, 9.038, 17.335], [3.062, 1.151, 10.611], [8.358, 1.677, 8.419], [8.595, 7.397, 7.712], [8.01, 4.345, 7.524], [5.047, 7.129, 9.948], [7.079, 8.586, 5.759], [0.493, 1.58, 10.905], [4.397, 6.359, 8.635], [4.321, 5.8, 7.139], [7.111, 9.468, 10.304], [1.168, 3.338, 16.808], [7.939, 5.991, 12.322], [5.374, 4.512, 12.807], [7.587, 5.466, 10.848], [0.946, 1.65, 8.401], [9.319, 7.361, 9.14], [2.76, 8.645, 8.17], [6.734, 0.541, 9.874], [4.849, 1.245, 13.301], [8.089, 6.135, 5.533], [7.242, 4.876, 6.179], [0.384, 6.722, 12.363], [3.414, 2.523, 9.795], [2.804, 7.035, 16.644], [6.336, 0.711, 5.277], [5.969, 8.489, 9.68], [3.982, 7.476, 11.075], [6.229, 2.314, 7.316], [5.889, 2.02, 12.328], [-0.054, 3.677, 15.784], [0.662, 1.818, 6.79], [0.393, 9.435, 6.183], [3.767, 2.085, 8.25], [6.037, 2.273, 5.718], [2.039, 2.406, 6.214], [8.977, 3.139, 7.988], [6.831, 1.205, 8.317], [1.66, 0.449, 11.085], [0.237, 0.528, 5.884], [6.647, 10.227, 7.696], [4.456, 2.57, 5.578], [3.451, 2.866, 6.833], [0.959, 5.359, 12.953], [1.895, 8.942, 5.741], [9.695, 3.283, 14.324], [9.952, 2.892, 6.705], [6.951, 3.549, 5.207], [3.434, 4.455, 7.115], [9.718, 8.455, 5.59], [8.378, 7.651, 6.125], [4.665, 3.31, 10.437], [2.064, 3.437, 9.807], [3.227, 8.516, 6.596], [2.267, 4.74, 12.286], [9.956, 1.715, 14.203], [1.735, 10.358, 12.572], [3.613, 6.975, 6.268], [10.075, 8.596, 14.667], [6.18, 6.056, 10.38], [6.135, 9.835, 6.198], [8.815, 6.031, 9.927], [0.512, 7.299, 9.034], [4.614, 10.271, 12.681], [0.296, 9.447, 7.796], [5.799, 5.492, 6.573], [5.791, 3.462, 11.61], [1.376, 9.592, 10.21], [1.08, 0.076, 21.859], [4.914, 8.831, 21.38], [4.34, 3.913, 18.517], [-0.289, 0.08, 23.332], [0.931, 1.897, 17.53], [8.917, 1.826, 22.96], [1.079, 7.076, 21.858], [8.917, 8.825, 22.962], [5.951, 1.682, 17.439], [-0.176, 4.184, 13.138], [6.303, 7.155, 19.808], [8.427, 5.664, 18.704], [4.96, 7.079, 23.338], [3.414, 5.11, 17.254], [7.771, 0.076, 23.388], [6.295, 5.261, 18.894], [2.192, 1.826, 21.576], [-0.196, 5.261, 19.282], [8.41, 8.532, 17.975], [8.924, 0.393, 18.91], [-0.288, 7.079, 23.333], [7.771, 3.577, 23.387], [3.664, 8.825, 22.963], [6.328, 7.077, 21.864], [2.564, 0.217, 16.008], [10.164, 5.332, 21.375], [8.586, 4.673, 16.795], [7.44, 1.827, 21.576], [0.886, 0.103, 19.613], [3.489, 1.29, 18.306], [1.11, 7.304, 15.612], [1.079, 3.577, 21.859], [5.051, 8.652, 19.243], [7.771, 7.076, 23.389], [4.96, 0.078, 23.337], [7.44, 5.328, 21.575], [9.741, 6.397, 16.3], [5.108, 2.063, 19.179], [7.442, 8.826, 21.576], [4.96, 3.578, 23.338], [3.664, 5.326, 22.964], [0.45, 7.124, 19.578], [5.481, 9.055, 17.268], [3.664, 1.825, 22.965], [2.171, 10.33, 17.971], [9.373, 3.421, 18.176], [10.165, 8.831, 21.376], [4.914, 5.331, 21.381], [0.773, 3.56, 19.86], [-0.289, 3.578, 23.331], [2.519, 3.577, 23.387], [6.722, 4.43, 17.144], [7.716, 7.703, 14.044], [10.201, 1.89, 19.219], [4.97, 7.946, 14.204], [6.329, 0.076, 21.865], [5.956, 0.0, 19.62], [6.481, 3.478, 19.814], [8.251, 4.05, 14.742], [2.519, 0.076, 23.387], [8.48, 8.049, 15.956], [10.164, 1.831, 21.374], [2.193, 8.827, 21.572], [3.171, 8.933, 18.874], [8.916, 5.326, 22.961], [6.328, 3.577, 21.864], [4.913, 1.832, 21.38], [4.868, 7.464, 16.168], [2.662, 3.371, 16.082], [2.518, 7.076, 23.386], [9.996, 8.952, 19.058], [2.192, 5.327, 21.574], [5.596, 0.862, 14.705], [6.737, 5.7, 14.129], [8.668, 8.663, 9.976], [7.236, 3.862, 10.936], [9.134, 7.896, 12.476], [4.522, 5.365, 15.499], [0.867, -0.042, 14.583], [3.344, 8.595, 12.746], [3.442, 4.303, 13.905], [6.823, 6.798, 16.107], [1.333, 4.748, 17.681], [7.715, 9.874, 15.649], [4.764, 6.451, 18.037], [6.471, 9.507, 13.871], [1.548, 5.667, 14.508], [7.356, 9.413, 11.908], [7.216, -0.01, 17.623], [2.105, 8.509, 14.449], [3.639, 2.178, 13.837], [4.157, 1.615, 16.148]]}, "notes_on_the_results": {"known_limit": "Where our DFT code holds a lanthanide's 4f shell in the core, it uses pslibrary's PAW files with an added f projector. That projector was set by agreement with VASP, so a repeat in VASP isn't wholly independent. "}, "run_times": ["melt and quench of 2 cells with the learned potential PET-MAD, 64 runs (164 atoms): 2,667 to 5,602 s each on 4 vCPUs (AMD EPYC, Intel Xeon).", "r²SCAN relaxation in our DFT code, 127 runs (164 atoms): 112 to 2,844 s each on 16 vCPUs (AMD EPYC, Intel Xeon).", "HSE06 single point in our DFT code, 4 runs (164 atoms): 563 to 2,771 s each on 16 vCPUs (AMD EPYC, Intel Xeon)."]}